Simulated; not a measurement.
{"film": "amorphous In–Ga–Zn oxide (In:Ga:Zn = 3:1:2)", "defect": "one added H", "method": "Plane-wave PAW DFT in VASP 6.6.1, with the potentials In_d, Ga_d_GW, Zn, O and H, at 450 eV, in a periodic amorphous cell of about 72 metal atoms, made self-consistent at the one k-point (¼, ¼, ¼). Each run begins with a rough one in PBEsol, which in a charged cell gives a BRMIX warning, as it starts from neutral atoms. Every run is a single point at a structure that r²SCAN relaxed in our DFT code, in a cell that a learned potential had quenched. A defect's structure is a minimum from a search about one site. It needn't be the lowest there, nor its charge the stable one. The cell has one defect for about 100 O, and a uniform background cancels any charge. Its O are matched to the perfect film's by the least movement, which also names any vacant site, and a distance from the defect is from the nearest of that site and its H. r²SCAN and LAK are meta-GGAs, and HSE06 is a screened hybrid. A shift is a core electron's binding energy, as XPS sees it, less its element's mean in the perfect cell. An initial-state shift has no hole, and is that of the depth of r²SCAN's 1s level, for the metals too. A shift with the hole comes from the cost in total energy of taking an electron from one atom's O 1s, In 3d, Ga 2p or Zn 2p shell and out of the cell, while the valence electrons relax, without spin, and the atoms and the other core electrons are held. That cost less the 1s level's depth is set against its mean over eight O, or two atoms of that metal, drawn at random from the perfect cell, and the difference is added to the initial-state shift. A defect's cell is aligned with the perfect one on the levels of the half of the atoms that lie furthest from the defect. The atoms described are any hydroxyl's O, the nearest metal to any H on metal and, where electrons are trapped, the nearby metal or pair of metals whose spheres gain most s electrons in r²SCAN. Beside an H, those must also match the metals that hold the electrons in our DFT code. If that leaves no O or no metal, the most changed one is added, which is that within 4 Å whose 1s level the defect moves most, up or down. In, Ga and Zn count as bonded to O within 2.65, 2.35 and 2.5 Å, and to H within 2.45, 2.2 and 2.25, and H to O within 1.3.", "film's_making": "The film is modelled by 7 cubic, periodic and stoichiometric cells of 168 atoms, with no surface and no hydrogen of their own. A learned potential cooled each from a melt, at 10 K/ps from 1,900 to 700 K, at no pressure. 1 more of this film's cells was dropped for beginning to crystallise. r²SCAN relaxed the cells to zero pressure, though a cube keeps a shear stress of about 1 GPa, and aged them: it put a vacancy (neutral, and +2) or a proton at each O, or a hydride beside each metal atom, relaxed, undid that and relaxed again, and kept any form that was over 0.04 eV lower with no O–O or metal–metal bond. A wider search can still find lower ones. A sputtered or ALD film isn't made so, and its structure may differ.", "known_errors": "An initial-state shift can have the wrong sign beside a defect: in our first 450 or so defects, r²SCAN's hole added 0.4 to 1.0 eV at a hydroxyl, and took 0.3 to 1.0 eV from a metal with trapped electrons, 0.2 ± 0.1 from a hydride's metal and 0.1 ± 0.2 from an O beside a vacancy. Beside a charged defect that was alone, with no free carriers, the shifts would be roughly 0.2 eV higher for each positive charge and lower for each negative one, which can be 100% of them, and that isn't added. The few drawn atoms leave the zero of the shifts with a hole unsure by about 0.04 eV, or 8% of a shift of 0.5 eV. In five defects' cells, a cutoff of 600 eV or four k-points moved r²SCAN's shifts by at most 0.01 eV, or 2% of their mean size. Between gases, such shifts were within about 5% of those of PySCF with all electrons, though each metal had only two or three gases. No larger cell was tried, and no second code has repeated a film.", "lab_check": "Against hydroxyls' measured O 1s shifts in eight crystalline hydroxides and oxyhydroxides, r²SCAN's were 14% (0.16 eV) off on average, mostly too small, which passes our bar of 25%. LAK's and HSE06's were 12% off. In amorphous InGaZnO₄, ZnGa₂O₄ and ZnAl₂O₄, seven separations of O 1s from a metal's line, less the same in that metal's own oxide, were 92% (0.23 eV) off in r²SCAN, which misses that bar, though the sources themselves scatter by 0.1 to 0.3 eV. The shifts of metal–metal bonds in GaSe and InSe had the right sign and were 33% too small, but are too few for a test. No shift at a vacancy or a hydride was checked.", "series": "XPS shifts: added H atoms in amorphous In–Ga–Zn oxide (In:Ga:Zn = 3:1:2)", "cell": {"name": "cell 5, site 82", "atoms_with_no_defect": "In36 Ga12 Zn24 O96", "side_Å": 13.01, "film's_density_g/cm³": 6.19}, "charge": "−1", "hydrogen_is": "H on metal", "atoms_within_4_Å_of_the_defect_or_described_below,_by_their_numbers_in_this_cell,_xyz_in_Å": "H 168: 0.00 0.00 0.00; Ga 42: 0.21 -1.56 -0.11; In 13: -0.22 1.75 -1.38; O 87: -2.16 1.48 -0.36; O 122: -0.13 -1.72 -2.00; O 82: 1.23 2.38 -0.06; O 119: 0.89 -0.99 2.40; O 100: -1.03 -2.68 0.69; O 130: 1.85 -2.34 0.11; O 134: 1.54 1.01 -2.48; Zn 71: -3.16 -0.23 0.17; Zn 68: -0.94 -1.74 2.64; Zn 50: 1.47 -0.90 -2.87; In 1: 2.96 1.45 -0.94; O 151: -1.54 1.01 -2.94; O 80: -2.71 -0.94 2.00; In 30: 0.52 0.76 3.42; Zn 54: -2.25 2.52 1.18; O 128: -1.08 2.00 2.79; O 145: 3.72 -0.10 0.29; In 34: -2.10 -0.98 -2.96; O 101: -3.20 -1.56 -1.28; In 35: 2.81 -1.93 1.92", "about_this_form": ["This form came from a search for H on metal, which usually isn't the lowest at this charge: in r²SCAN a hydroxyl beside a metal–metal bond is often lower."], "atoms": [{"line": "O 1s of atom 119", "is": "the most changed O within 4 Å", "neighbours_(and_how_many_O_each_metal_has)": "Zn at 1.99 Å (5 O), In at 2.06 Å (5 O), In at 2.19 Å (6 O)", "from_the_defect_Å": 2.74, "in_the_perfect_film": "Ga at 1.89 Å (4 O), Zn at 2.02 Å (5 O), In at 2.10 Å (5 O)", "moved_from_there_Å": 0.52, "initial-state_shift_in_r²SCAN_eV": -0.6, "of_which_the_change_from_the_perfect_film_eV": -0.53, "shift_with_the_hole_eV": {"r²SCAN": -0.78, "LAK": -0.78, "HSE06": -0.8}}, {"line": "Ga 2p of atom 42", "is": "the nearest metal to an H on metal", "neighbours": "O at 1.83, 1.86 and 1.93 Å; H at 1.58 Å; nearest metal Zn at 2.98 Å", "from_the_defect_Å": 1.58, "in_the_perfect_film": "O at 1.83, 1.84, 1.87 and 1.89 Å; nearest metal Zn at 2.83 Å", "moved_from_there_Å": 0.41, "initial-state_shift_in_r²SCAN_eV": -0.15, "of_which_the_change_from_the_perfect_film_eV": 0.1, "shift_with_the_hole_eV": {"r²SCAN": -0.31, "LAK": -0.32, "HSE06": -0.36}}], "other_atoms_within_4_Å": {"columns": "the atom (and its neighbours), its distance from the defect in Å, its initial-state shift in r²SCAN, and the change in that from the perfect film, in eV", "rows": ["In 13 (5 O and 1 H, was 6 O) 2.24 0.07 0.34", "O 87 (InZn3) 2.64 0.40 0.05", "O 122 (In2GaZn, was InGaZn) 2.64 0.16 0.14", "O 82 (In3) 2.68 -0.65 0.06", "O 100 (GaZn3) 2.96 -0.17 0.04", "O 130 (InGaZn) 2.99 -0.48 -0.13", "O 134 (In3Zn) 3.09 0.08 0.30", "Zn 71 (4 O) 3.18 -0.07 0.04", "Zn 68 (5 O) 3.30 -0.15 -0.08", "Zn 50 (4 O) 3.35 0.42 0.06", "In 1 (6 O) 3.42 0.00 0.09", "O 151 (In2Zn2) 3.47 0.30 0.19", "O 80 (InGaZn2) 3.49 -0.07 -0.09", "In 30 (5 O) 3.54 -0.18 -0.18", "Zn 54 (4 O) 3.58 0.25 0.04", "O 128 (In2Zn2) 3.60 -0.04 -0.01", "O 145 (In3Ga) 3.73 -0.16 0.04", "In 34 (5 O, was 4 O) 3.76 0.01 -0.05", "O 101 (InZn3) 3.78 -0.18 -0.05", "In 35 (6 O, was 5 O) 3.91 -0.49 -0.41"]}, "initial-state_shifts_in_r²SCAN_of_the_cell's_96_O": {"mean_change_from_the_perfect_film_of_the_12_within_4_Å_eV": 0.0, "greatest_eV": {"here": 0.77, "at_the_same_sites_in_the_perfect_film": 0.76}, "number_over_+0.8_eV": {"here": 0, "at_the_same_sites_in_the_perfect_film": 0}}, "rough_addition_to_the_shifts_beside_the_defect_if_it_were_alone,_with_no_background_or_free_carriers,_as_a_point_charge_in_the_film's_calculated_static_permittivity_eV": -0.18, "mean_seconds_for_one_hole_on_16_vCPUs,_with_the_last_two_starting_from_r²SCAN's_orbitals": {"the start in PBEsol": 227, "r²SCAN": 378, "LAK": 480, "HSE06": 2226}, "run_times": ["r²SCAN ground state, with core levels and field gradients, in VASP, 2 runs (168 to 169 atoms): 627 to 880 s each on 16 vCPUs (AMD EPYC).", "single points with a core hole in r²SCAN, then LAK, then HSE06, in VASP, 2 runs (169 atoms): 3,111 to 3,516 s each on 16 vCPUs (AMD EPYC, Intel Xeon).", "LAK ground state, with core levels and field gradients, in VASP (169 atoms): 1,034 s on 16 vCPUs (AMD EPYC).", "HSE06 ground state, with core levels and field gradients, in VASP (169 atoms): 3,097 s on 16 vCPUs (Intel Xeon)."]}